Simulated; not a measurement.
{"material": "amorphous La₀.₈Si₀.₂O₀.₉₇N₀.₄₂ on Si", "family": "amorphous insulators on silicon, germanium and other cubic channels", "design": {"channel": "Si", "host": "La", "guest": "Si", "share": 0.2, "nitrogen": 0.3}, "what": "one periodic stack of amorphous La₀.₈Si₀.₂O₀.₉₇N₀.₄₂ and Si(001), with two interfaces", "formula": "La37N23O55Si97", "method": "A stack is periodic, with two abrupt interfaces on Si(001), and has no native oxide, interlayer, hydrogen or fixed charge. The insulator has just enough extra anions to take the electrons of the faces' cut bonds. The insulator was melted and quenched between the faces by the learned potential PET-MAD, with every mass set to 25 u, under restraints that keep the channel whole, its back bonds free of anions, the anions apart and the film unpolarised. Then r²SCAN relaxed it for up to about eight steps at one k-point, with the channel's inner planes held, and lined up the two sides by the potentials at their atoms. The insulator's edges are medians over 6 cells of the glass alone, which PET-MAD quenched and r²SCAN relaxed. They are from PBE0 with 1/ε∞ of exact exchange, in one snapshot of PET-MAD's zero-point and 300 K vibrations. The channel's edges are HSE06's at r²SCAN's lattice, with the valence edge raised as spin–orbit coupling raises r²SCAN's. The code is our DFT code, but for the channel's lattice and spin–orbit shift and the glass's ε∞, which are VASP's.", "check_against_measurements": {"summary": "This method failed its check, against internal photoemission from one group on 12 channels and photoemission from seven groups on silicon. Between channels, a change in the insulator's conduction edge over the channel's valence edge was 0.68 eV off (root mean square), where 0.5 was allowed and predicting no change gives 0.70. A change of insulator was 0.69 eV off for electrons, against 0.64, and 0.87 for holes, against 0.92. Without silica, both were about twice as far off as predicting no change. Against internal photoemission, the conduction edges of insulators other than silica lay 0.5 eV too low on silicon, on average, and 0.5 eV too high on germanium. Barriers for holes were 0.7 eV too high on average, and Al₂O₃'s and HfO₂'s on silicon 0.9 to 2.3 eV too high. Nine of the alloy channels weren't compared, SiGe among them. The channel's gap, which the barrier for electrons subtracts, is unchecked, as are the density, the permittivity and the bonds.", "properties": {}}, "caveats": ["The potential feels no long-range field, and it sets where the ions near the interface end up, and so the interface's dipole. Melting eight pairs again in r²SCAN moved their mean barriers by up to 0.7 eV, and the standard errors leave that out.", "A stack has a gap if r²SCAN gives it over 0.3 eV at its one k-point. The others are averaged in, and the mean is unsound if they are the majority.", "By our own rule, a cell is partly crystallised if its cations' strongest Bragg peak is over half a perfect crystal's. Glassy ones have 0.15 to 0.4 of it, and some lie between.", "The hybrid's gaps of these glasses can miss those of real films by about 2 eV either way. Silica's is 9.9 eV against a measured 8.9 (Afanas'ev and Stesmans, 2000)."], "against_photoemission": "This very pair wasn't compared. In the check's AlLaO₃ on Si, the insulator's conduction edge over the channel's valence edge is within 0.1 eV of one group's measured value, and the barrier for holes is 0.36 eV above what follows from that group's gap of the insulator. In the check's LaLuO₃ on Si, the insulator's conduction edge over the channel's valence edge is 0.12 eV below one group's measured value, and the barrier for holes is 0.21 eV above what follows from that group's gap of the insulator. In the check's LaScO₃ on Si, the insulator's conduction edge over the channel's valence edge is 0.18 eV below one group's measured value, and the barrier for holes is within 0.1 eV of what follows from that group's gap of the insulator. Nitrogen moves the valence edge, and this design may miss by another amount.", "this_stack": {"electron_barrier_ev": null, "hole_barrier_ev": null, "r2scan_gap_at_one_k_point_ev": 0.199}, "mean_of_all_stacks": {"electron_barrier_ev": null, "hole_barrier_ev": null, "percent_with_a_gap": 30.0}, "partly_crystallised": false, "strongest_bragg_peak_of_the_cations": 0.216, "mean_atom_of_the_channel_faces": {"bonds_to_insulator_anions": 1.938, "bonds_to_insulator_cations": 0.0, "bonds_along_the_face": 0.0, "share_with_under_four_bonds": 0.062}, "largest_force_left_ev_angstrom": 0.371, "quench_ps": 13.8, "structure_from_learned_potential": {"lattice_angstrom": [[10.88, 0.0, 0.0], [0.0, 10.88, 0.0], [0.0, 0.0, 32.796]], "sites_fractional": [["Si", 0.9819, 0.968, 0.41], ["Si", 0.2773, 0.2733, 0.4223], ["Si", 0.9731, 0.4675, 0.4189], ["Si", 0.2616, 0.7796, 0.4119], ["Si", 0.4729, 0.9808, 0.4176], ["Si", 0.776, 0.2408, 0.4174], ["Si", 0.4824, 0.481, 0.4179], ["Si", 0.7777, 0.7574, 0.407], ["Si", 0.1264, 0.3681, 0.3784], ["Si", 0.3733, 0.128, 0.3764], ["Si", 0.1245, 0.8733, 0.3682], ["Si", 0.3746, 0.6239, 0.3741], ["Si", 0.6246, 0.3622, 0.3776], ["Si", 0.8797, 0.1174, 0.3711], ["Si", 0.6212, 0.8745, 0.3751], ["Si", 0.8803, 0.6083, 0.3708], ["Si", 0.0036, 0.2506, 0.3326], ["Si", 0.2521, 0.0051, 0.3318], ["Si", 0.999, 0.7434, 0.3302], ["Si", 0.2458, 0.4985, 0.334], ["Si", 0.4993, 0.2467, 0.3332], ["Si", 0.7454, 0.9979, 0.3318], ["Si", 0.4995, 0.7484, 0.3324], ["Si", 0.7435, 0.491, 0.3325], ["Si", 0.125, 0.125, 0.2903], ["Si", 0.375, 0.375, 0.2903], ["Si", 0.125, 0.625, 0.2903], ["Si", 0.375, 0.875, 0.2903], ["Si", 0.625, 0.125, 0.2903], ["Si", 0.875, 0.375, 0.2903], ["Si", 0.625, 0.625, 0.2903], ["Si", 0.875, 0.875, 0.2903], ["Si", 0.0, 0.0, 0.2488], ["Si", 0.25, 0.25, 0.2488], ["Si", 0.0, 0.5, 0.2488], ["Si", 0.25, 0.75, 0.2488], ["Si", 0.5, 0.0, 0.2488], ["Si", 0.75, 0.25, 0.2488], ["Si", 0.5, 0.5, 0.2488], ["Si", 0.75, 0.75, 0.2488], ["Si", 0.125, 0.375, 0.2073], ["Si", 0.375, 0.125, 0.2073], ["Si", 0.125, 0.875, 0.2073], ["Si", 0.375, 0.625, 0.2073], ["Si", 0.625, 0.375, 0.2073], ["Si", 0.875, 0.125, 0.2073], ["Si", 0.625, 0.875, 0.2073], ["Si", 0.875, 0.625, 0.2073], ["Si", 0.0, 0.25, 0.1659], ["Si", 0.25, 0.0, 0.1659], ["Si", 0.0, 0.75, 0.1659], ["Si", 0.25, 0.5, 0.1659], ["Si", 0.5, 0.25, 0.1659], ["Si", 0.75, 0.0, 0.1659], ["Si", 0.5, 0.75, 0.1659], ["Si", 0.75, 0.5, 0.1659], ["Si", 0.125, 0.125, 0.1244], ["Si", 0.375, 0.375, 0.1244], ["Si", 0.125, 0.625, 0.1244], ["Si", 0.375, 0.875, 0.1244], ["Si", 0.625, 0.125, 0.1244], ["Si", 0.875, 0.375, 0.1244], ["Si", 0.625, 0.625, 0.1244], ["Si", 0.875, 0.875, 0.1244], ["Si", 0.0071, 0.9961, 0.0814], ["Si", 0.2485, 0.25, 0.0812], ["Si", 0.0019, 0.5004, 0.0842], ["Si", 0.2543, 0.746, 0.082], ["Si", 0.4993, 0.0019, 0.0817], ["Si", 0.7518, 0.2469, 0.0818], ["Si", 0.4998, 0.502, 0.0825], ["Si", 0.7475, 0.7498, 0.0843], ["Si", 0.127, 0.3848, 0.0409], ["Si", 0.3664, 0.1172, 0.0383], ["Si", 0.1364, 0.8691, 0.0386], ["Si", 0.3776, 0.624, 0.0383], ["Si", 0.6233, 0.3753, 0.0416], ["Si", 0.8847, 0.1257, 0.0406], ["Si", 0.6315, 0.8775, 0.0417], ["Si", 0.8687, 0.6195, 0.0451], ["Si", 0.9893, 0.2761, 0.0003], ["Si", 0.2732, 0.9703, 0.9902], ["Si", 0.9879, 0.7477, 0.0049], ["Si", 0.2644, 0.4882, 0.9932], ["Si", 0.4773, 0.2662, 0.003], ["Si", 0.7786, 0.9815, 0.9995], ["Si", 0.492, 0.7706, 0.0001], ["Si", 0.7745, 0.4744, 0.0003], ["O", 0.9728, 0.4706, 0.7938], ["O", 0.0012, 0.5236, 0.4631], ["La", 0.3017, 0.4669, 0.6571], ["O", 0.7153, 0.7314, 0.8764], ["N", 0.8291, 0.3054, 0.6432], ["La", 0.4663, 0.1314, 0.6701], ["La", 0.6832, 0.4546, 0.6754], ["O", 0.11, 0.2175, 0.7641], ["N", 0.6669, 0.1198, 0.8728], ["O", 0.949, 0.1688, 0.5262], ["La", 0.3176, 0.2778, 0.7515], ["N", 0.1457, 0.3328, 0.6317], ["O", 0.7941, 0.8611, 0.7237], ["N", 0.9548, 0.1065, 0.6847], ["La", 0.0933, 0.6502, 0.5115], ["La", 0.9856, 0.2434, 0.8266], ["La", 0.3278, 0.8228, 0.6871], ["La", 0.0373, 0.9658, 0.6238], ["O", 0.894, 0.8728, 0.9944], ["O", 0.2258, 0.2181, 0.4651], ["O", 0.3547, 0.3791, 0.811], ["O", 0.5517, 0.7189, 0.9575], ["O", 0.9184, 0.7685, 0.6386], ["O", 0.3709, 0.3695, 0.9869], ["O", 0.0382, 0.6032, 0.871], ["O", 0.1875, 0.2371, 0.5571], ["La", 0.531, 0.0293, 0.925], ["N", 0.0692, 0.2435, 0.9567], ["La", 0.4173, 0.7025, 0.4806], ["N", 0.3744, 0.3854, 0.4375], ["Si", 0.4285, 0.0035, 0.7544], ["N", 0.6543, 0.5194, 0.6064], ["La", 0.6762, 0.8673, 0.6615], ["N", 0.5256, 0.924, 0.7209], ["La", 0.0095, 0.039, 0.9393], ["O", 0.6955, 0.8667, 0.5837], ["Si", 0.7042, 0.018, 0.5824], ["O", 0.7435, 0.5371, 0.7807], ["O", 0.7012, 0.8975, 0.482], ["Si", 0.7541, 0.7652, 0.4963], ["O", 0.4215, 0.6904, 0.7786], ["La", 0.0865, 0.0177, 0.7393], ["O", 0.8245, 0.3057, 0.76], ["La", 0.1854, 0.514, 0.8219], ["La", 0.8237, 0.6657, 0.5855], ["La", 0.7364, 0.273, 0.9206], ["N", 0.2252, 0.0008, 0.9424], ["O", 0.4797, 0.3431, 0.6854], ["N", 0.4402, 0.8167, 0.6267], ["N", 0.3001, 0.5823, 0.526], ["O", 0.3962, 0.8789, 0.9847], ["La", 0.3324, 0.3773, 0.5144], ["O", 0.8804, 0.8599, 0.4191], ["O", 0.5329, 0.0471, 0.4598], ["Si", 0.8089, 0.1911, 0.5143], ["La", 0.4935, 0.6641, 0.5797], ["N", 0.9955, 0.6737, 0.9595], ["O", 0.2034, 0.6495, 0.6676], ["O", 0.7824, 0.3291, 0.5322], ["O", 0.3876, 0.1479, 0.876], ["La", 0.7339, 0.0514, 0.751], ["O", 0.5737, 0.4117, 0.8873], ["O", 0.2081, 0.4176, 0.7155], ["O", 0.9066, 0.046, 0.7983], ["O", 0.6997, 0.1052, 0.6808], ["La", 0.2585, 0.9875, 0.8595], ["Si", 0.3001, 0.7775, 0.7887], ["La", 0.7815, 0.7509, 0.942], ["La", 0.0232, 0.6979, 0.6959], ["O", 0.7195, 0.5311, 0.9566], ["N", 0.7523, 0.1661, 0.4644], ["O", 0.5753, 0.0758, 0.6026], ["N", 0.2504, 0.5284, 0.9431], ["O", 0.6641, 0.668, 0.521], ["N", 0.8699, 0.3724, 0.8775], ["Si", 0.6635, 0.0423, 0.4837], ["La", 0.6077, 0.3215, 0.5821], ["O", 0.0911, 0.1138, 0.8747], ["O", 0.2048, 0.7173, 0.4532], ["N", 0.7448, 0.0036, 0.9496], ["N", 0.2907, 0.109, 0.6255], ["N", 0.8712, 0.3657, 0.9825], ["Si", 0.855, 0.451, 0.7621], ["La", 0.0199, 0.3143, 0.6965], ["O", 0.6644, 0.8777, 0.8059], ["N", 0.3119, 0.062, 0.7238], ["O", 0.3784, 0.33, 0.5944], ["O", 0.8894, 0.5019, 0.7161], ["La", 0.8054, 0.9549, 0.8534], ["N", 0.829, 0.0613, 0.6104], ["La", 0.9784, 0.336, 0.5822], ["O", 0.428, 0.8827, 0.8877], ["La", 0.1423, 0.7353, 0.9126], ["O", 0.1876, 0.7624, 0.7565], ["O", 0.5079, 0.1266, 0.7728], ["O", 0.9717, 0.8692, 0.8971], ["La", 0.5284, 0.2553, 0.8363], ["O", 0.8849, 0.7616, 0.5183], ["O", 0.7475, 0.6893, 0.4516], ["La", 0.2481, 0.2586, 0.9171], ["La", 0.6414, 0.7286, 0.7517], ["Si", 0.8267, 0.1494, 0.655], ["O", 0.4519, 0.8177, 0.5338], ["O", 0.2587, 0.7349, 0.8362], ["La", 0.5191, 0.7699, 0.8438], ["O", 0.1563, 0.932, 0.5624], ["N", 0.359, 0.9234, 0.7948], ["O", 0.644, 0.6647, 0.6865], ["O", 0.0343, 0.0123, 0.4524], ["La", 0.0168, 0.4539, 0.928], ["La", 0.5029, 0.5087, 0.9415], ["La", 0.3775, 0.963, 0.5785], ["O", 0.1187, 0.886, 0.6829], ["La", 0.834, 0.5565, 0.8485], ["O", 0.8591, 0.3648, 0.431], ["La", 0.1301, 0.0703, 0.5086], ["La", 0.7044, 0.4752, 0.4846], ["N", 0.7001, 0.0868, 0.533], ["Si", 0.2496, 0.2437, 0.6043], ["O", 0.5311, 0.2328, 0.9576], ["O", 0.145, 0.3676, 0.8684], ["O", 0.5453, 0.4126, 0.5221], ["O", 0.9765, 0.537, 0.5625], ["N", 0.3697, 0.8754, 0.4317]]}, "structure_after_r2scan": {"lattice_angstrom": [[10.88, 0.0, 0.0], [0.0, 10.88, 0.0], [0.0, 0.0, 32.796]], "sites_fractional": [["Si", 0.9798, 0.9727, 0.4093], ["Si", 0.2783, 0.2769, 0.4228], ["Si", 0.9736, 0.4734, 0.4208], ["Si", 0.2573, 0.7847, 0.4128], ["Si", 0.4703, 0.9859, 0.4175], ["Si", 0.7744, 0.2501, 0.4169], ["Si", 0.4827, 0.4891, 0.4193], ["Si", 0.7758, 0.7627, 0.4071], ["Si", 0.1251, 0.3726, 0.3785], ["Si", 0.3712, 0.1319, 0.3754], ["Si", 0.1225, 0.8759, 0.3673], ["Si", 0.3726, 0.6275, 0.3741], ["Si", 0.6211, 0.3685, 0.3769], ["Si", 0.8768, 0.1231, 0.3706], ["Si", 0.619, 0.8778, 0.3746], ["Si", 0.8794, 0.6108, 0.3714], ["Si", 0.0046, 0.2525, 0.3328], ["Si", 0.2526, 0.0056, 0.3317], ["Si", 0.9984, 0.7432, 0.3306], ["Si", 0.2465, 0.4999, 0.3342], ["Si", 0.5, 0.2481, 0.333], ["Si", 0.7456, 0.9988, 0.3319], ["Si", 0.4986, 0.7494, 0.3326], ["Si", 0.7445, 0.4921, 0.3327], ["Si", 0.125, 0.125, 0.2903], ["Si", 0.375, 0.375, 0.2903], ["Si", 0.125, 0.625, 0.2903], ["Si", 0.375, 0.875, 0.2903], ["Si", 0.625, 0.125, 0.2903], ["Si", 0.875, 0.375, 0.2903], ["Si", 0.625, 0.625, 0.2903], ["Si", 0.875, 0.875, 0.2903], ["Si", 0.0, 0.0, 0.2488], ["Si", 0.25, 0.25, 0.2488], ["Si", 0.0, 0.5, 0.2488], ["Si", 0.25, 0.75, 0.2488], ["Si", 0.5, 0.0, 0.2488], ["Si", 0.75, 0.25, 0.2488], ["Si", 0.5, 0.5, 0.2488], ["Si", 0.75, 0.75, 0.2488], ["Si", 0.125, 0.375, 0.2073], ["Si", 0.375, 0.125, 0.2073], ["Si", 0.125, 0.875, 0.2073], ["Si", 0.375, 0.625, 0.2073], ["Si", 0.625, 0.375, 0.2073], ["Si", 0.875, 0.125, 0.2073], ["Si", 0.625, 0.875, 0.2073], ["Si", 0.875, 0.625, 0.2073], ["Si", 0.0, 0.25, 0.1659], ["Si", 0.25, 0.0, 0.1659], ["Si", 0.0, 0.75, 0.1659], ["Si", 0.25, 0.5, 0.1659], ["Si", 0.5, 0.25, 0.1659], ["Si", 0.75, 0.0, 0.1659], ["Si", 0.5, 0.75, 0.1659], ["Si", 0.75, 0.5, 0.1659], ["Si", 0.125, 0.125, 0.1244], ["Si", 0.375, 0.375, 0.1244], ["Si", 0.125, 0.625, 0.1244], ["Si", 0.375, 0.875, 0.1244], ["Si", 0.625, 0.125, 0.1244], ["Si", 0.875, 0.375, 0.1244], ["Si", 0.625, 0.625, 0.1244], ["Si", 0.875, 0.875, 0.1244], ["Si", 0.0058, 0.9974, 0.0815], ["Si", 0.2445, 0.2548, 0.0815], ["Si", 0.0011, 0.5013, 0.0841], ["Si", 0.2548, 0.7464, 0.0829], ["Si", 0.4915, 0.01, 0.0825], ["Si", 0.7551, 0.2449, 0.0824], ["Si", 0.5021, 0.5013, 0.0826], ["Si", 0.7455, 0.7514, 0.0849], ["Si", 0.1309, 0.393, 0.0396], ["Si", 0.3554, 0.1233, 0.0375], ["Si", 0.131, 0.8645, 0.0405], ["Si", 0.3846, 0.6315, 0.0393], ["Si", 0.6261, 0.3703, 0.0431], ["Si", 0.8908, 0.1311, 0.0391], ["Si", 0.6323, 0.8917, 0.0457], ["Si", 0.8633, 0.617, 0.0458], ["Si", 0.9962, 0.285, 0.9976], ["Si", 0.2559, 0.9655, 0.9909], ["Si", 0.9814, 0.745, 0.0063], ["Si", 0.2762, 0.5001, 0.9935], ["Si", 0.4763, 0.2694, 0.0039], ["Si", 0.7807, 0.9826, 0.0013], ["Si", 0.494, 0.7914, 0.0042], ["Si", 0.7691, 0.4725, 0.0011], ["O", 0.9741, 0.4967, 0.7917], ["O", 0.0043, 0.5295, 0.4645], ["La", 0.2915, 0.4866, 0.6554], ["O", 0.6563, 0.6822, 0.8836], ["N", 0.8308, 0.33, 0.6414], ["La", 0.4544, 0.1493, 0.6665], ["La", 0.6751, 0.4704, 0.6741], ["O", 0.1117, 0.2386, 0.7658], ["N", 0.6699, 0.1381, 0.8736], ["O", 0.9426, 0.1783, 0.5252], ["La", 0.3193, 0.2998, 0.7493], ["N", 0.1404, 0.3474, 0.6302], ["O", 0.7921, 0.8766, 0.7211], ["N", 0.9394, 0.1272, 0.6851], ["La", 0.0892, 0.6684, 0.5143], ["La", 0.9759, 0.2638, 0.822], ["La", 0.3196, 0.8377, 0.687], ["La", 0.0302, 0.9854, 0.6221], ["O", 0.8892, 0.8696, 0.9979], ["O", 0.2294, 0.22, 0.4653], ["O", 0.3575, 0.3983, 0.8106], ["O", 0.5658, 0.7574, 0.9622], ["O", 0.9084, 0.7901, 0.6368], ["O", 0.3851, 0.385, 0.9866], ["O", 0.0454, 0.6139, 0.8697], ["O", 0.1793, 0.2474, 0.556], ["La", 0.5422, 0.0277, 0.9246], ["N", 0.0816, 0.2533, 0.9548], ["La", 0.4144, 0.7091, 0.4813], ["N", 0.3727, 0.3912, 0.4367], ["Si", 0.4297, 0.024, 0.7537], ["N", 0.6412, 0.529, 0.6059], ["La", 0.6647, 0.8826, 0.659], ["N", 0.5271, 0.9439, 0.7204], ["La", 0.9933, 0.0551, 0.9349], ["O", 0.6967, 0.8826, 0.5826], ["Si", 0.6991, 0.0333, 0.5808], ["O", 0.7441, 0.5621, 0.7794], ["O", 0.6943, 0.9062, 0.4806], ["Si", 0.7478, 0.7751, 0.4959], ["O", 0.4041, 0.7178, 0.7701], ["La", 0.0891, 0.0384, 0.7383], ["O", 0.8272, 0.3302, 0.7592], ["La", 0.1848, 0.5279, 0.8208], ["La", 0.8131, 0.6806, 0.5852], ["La", 0.7181, 0.3037, 0.9199], ["N", 0.1933, 0.9678, 0.9433], ["O", 0.4665, 0.3609, 0.6842], ["N", 0.4326, 0.8269, 0.6263], ["N", 0.2952, 0.5925, 0.5287], ["O", 0.39, 0.8903, 0.9879], ["La", 0.3235, 0.3868, 0.5156], ["O", 0.878, 0.8656, 0.4184], ["O", 0.5277, 0.0563, 0.4586], ["Si", 0.8027, 0.201, 0.5131], ["La", 0.4781, 0.6692, 0.5797], ["N", 0.9911, 0.6743, 0.9604], ["O", 0.1924, 0.6673, 0.6707], ["O", 0.7761, 0.3389, 0.5308], ["O", 0.3796, 0.1561, 0.8778], ["La", 0.7384, 0.0786, 0.7431], ["O", 0.5284, 0.3996, 0.8946], ["O", 0.2034, 0.4328, 0.7137], ["O", 0.9003, 0.0734, 0.7912], ["O", 0.6868, 0.1419, 0.6762], ["La", 0.2518, 0.0004, 0.8603], ["Si", 0.2906, 0.806, 0.7861], ["La", 0.7847, 0.7627, 0.9385], ["La", 0.0066, 0.7264, 0.6958], ["O", 0.6957, 0.5283, 0.961], ["N", 0.749, 0.1737, 0.4631], ["O", 0.5672, 0.0841, 0.6008], ["N", 0.2594, 0.5425, 0.9436], ["O", 0.6573, 0.6794, 0.5207], ["N", 0.8566, 0.4067, 0.8765], ["Si", 0.6589, 0.0513, 0.4824], ["La", 0.6019, 0.3326, 0.5817], ["O", 0.0416, 0.0931, 0.8671], ["O", 0.1998, 0.7256, 0.454], ["N", 0.7484, 0.9991, 0.9513], ["N", 0.2736, 0.1145, 0.6238], ["N", 0.872, 0.3711, 0.9812], ["Si", 0.8547, 0.4766, 0.7605], ["La", 0.0143, 0.3353, 0.6952], ["O", 0.6775, 0.8703, 0.8111], ["N", 0.3136, 0.0844, 0.7235], ["O", 0.3737, 0.3317, 0.5938], ["O", 0.8869, 0.5254, 0.7142], ["La", 0.8174, 0.9846, 0.8487], ["N", 0.8213, 0.0858, 0.6084], ["La", 0.9714, 0.3502, 0.5809], ["O", 0.4221, 0.8872, 0.8876], ["La", 0.1358, 0.7484, 0.9157], ["O", 0.171, 0.8088, 0.7563], ["O", 0.5122, 0.1449, 0.7722], ["O", 0.9357, 0.857, 0.8967], ["La", 0.5209, 0.2637, 0.8358], ["O", 0.8781, 0.7742, 0.5181], ["O", 0.7451, 0.6971, 0.4516], ["La", 0.2779, 0.2991, 0.9191], ["La", 0.6377, 0.7508, 0.7497], ["Si", 0.8207, 0.1744, 0.6525], ["O", 0.4475, 0.8273, 0.5331], ["O", 0.2554, 0.7523, 0.8325], ["La", 0.508, 0.7819, 0.8399], ["O", 0.1473, 0.932, 0.5594], ["N", 0.3575, 0.9478, 0.795], ["O", 0.6416, 0.6817, 0.685], ["O", 0.0348, 0.0166, 0.4512], ["La", 0.0158, 0.4604, 0.9243], ["La", 0.5029, 0.5693, 0.9319], ["La", 0.3677, 0.9696, 0.5779], ["O", 0.1116, 0.9095, 0.6804], ["La", 0.8385, 0.5924, 0.846], ["O", 0.8606, 0.3702, 0.4312], ["La", 0.1226, 0.0786, 0.5085], ["La", 0.6959, 0.486, 0.4848], ["N", 0.6937, 0.0973, 0.5315], ["Si", 0.2403, 0.2528, 0.6034], ["O", 0.525, 0.2125, 0.961], ["O", 0.1498, 0.3734, 0.8688], ["O", 0.5356, 0.4211, 0.5216], ["O", 0.9674, 0.5536, 0.5629], ["N", 0.3677, 0.8801, 0.4304]]}, "definitions": "The barrier for holes is the channel's valence edge less the insulator's, and that for electrons is the insulator's conduction edge less the channel's. By our own rule, the glass's valence edge passes over one filled level for every 20 anions, which in oxides usually puts it 0.2 to 0.7 eV under the highest, and with nitrogen can put it further. Its conduction edge passes over up to as many empty levels that are spread over fewer than ten atoms.", "notes_on_the_results": {"why_null": "Most of this design's stacks have no gap, so charge can cross their interfaces and pin the line-up. The mean barriers are left null, as are those of each stack with no gap."}, "run_times": ["r²SCAN and HSE06 on the channel's crystal in our DFT code (8 atoms): 26 s on 16 vCPUs (Intel Xeon).", "melt, quench and vibrations of the glass with PET-MAD, 6 runs (98 atoms): 1,778 to 2,466 s each on 4 vCPUs (AMD EPYC).", "r²SCAN relaxation of the glass in our DFT code, 6 runs (98 atoms): 191 to 949 s each on 16 vCPUs (AMD EPYC, Intel Xeon).", "levels of the glass in our DFT code, once with HSE06 and twice with dielectric-dependent PBE0, 6 runs (98 atoms): 305 to 619 s each on 16 vCPUs (AMD EPYC, Intel Xeon).", "melt and quench of the insulator on the channel with PET-MAD, 10 runs (212 atoms): 501 to 1,401 s each on 16 vCPUs (AMD EPYC, Intel Xeon).", "r²SCAN relaxation of the stack in our DFT code, 10 runs (212 atoms): 204 to 372 s each on 16 vCPUs (AMD EPYC, Intel Xeon)."]}